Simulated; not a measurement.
{"material": "amorphous Be₀.₅Lu₀.₅O₁.₀₇N₀.₁₂ on GaN", "family": "amorphous insulators on GaN and silicon carbide", "design": {"channel": "GaN", "host": "Lu", "guest": "Be", "share": 0.5, "nitrogen": 0.1}, "what": "one cell of amorphous Be₀.₅Lu₀.₅O₁.₀₇N₀.₁₂", "formula": "Be27Lu27N7O57", "method": "Quenched from the melt with the learned potential PET-MAD, which also gave the vibrations, and relaxed with its cell in r²SCAN (our DFT code). The gap with vibrations is from one snapshot, so its difference from the gap at rest is noisy. A gap is at Γ. It passes over one filled level for every 20 anions, and up to as many empty ones that are spread over fewer than ten atoms. The optical permittivity is from r²SCAN in VASP.", "check_against_measurements": {"summary": "Barriers for holes were compared with 18 photoemission values from three groups, mostly of simple oxides on GaN. A change of insulator within one group's values was 0.63 eV off, against 1.03 eV for predicting no change, but among the metal oxides alone it was hardly better than predicting no change. Barriers for electrons failed the same check (1.6 eV off, no better than no change), and oxynitrides, the interface's own dipole and the other properties are unchecked.", "properties": {"barrier for holes": {"bar": "missed, with an error in a change of 0.63 eV, where 0.5 was allowed and predicting no change gives 1.03", "least_change_taken_as_resolved": "0.65 eV"}}, "failed": {"barrier for electrons": "an error in a change of 1.63 eV, against a bar of 0.50 and 1.60 for predicting no change"}}, "known_limit": "Against 12 measured cases on GaN and SiC, ten of this method's conduction edges were within about 0.8 eV, as often high as low. MgO's was about 3 eV too low, and that of an oxide of Al and Ti 1.5 eV too high. So a change in the barrier for electrons between insulators was no better than predicting none.", "caveats": ["By our own rule, a cell is partly crystallised if its cations' strongest Bragg peak is over half a perfect crystal's. Glassy ones have 0.15 to 0.4 of it, and some lie between.", "The hybrid's gaps of these glasses can miss those of real films by about 2 eV either way. Silica's is 9.9 eV against a measured 8.9 (Afanas'ev and Stesmans, 2000), and MgO's barriers on GaN are 2.3 eV for holes and 0.1 for electrons, against a measured 1.2 and 2.8 (Supardan and colleagues, 2019)."], "quench_ps": 14.7, "partly_crystallised": false, "density_g_cm3": 7.416, "optical_permittivity_zz": 3.608, "gap_ev": {"r2scan": 3.844, "hse06": 4.773, "dielectric_dependent_pbe0": 5.738, "dielectric_dependent_pbe0_with_vibrations": 5.522}, "cations": {"Be": {"anions_around": 3.556, "median_bond_angstrom": 1.631}, "Lu": {"anions_around": 6.519, "median_bond_angstrom": 2.253}}, "largest_force_left_ev_angstrom": 0.035, "structure_from_learned_potential": {"lattice_angstrom": [[11.007, 0.0, 0.0], [0.0, 11.007, 0.0], [0.0, 0.0, 11.007]], "sites_fractional": [["O", 0.1224, 0.4798, 0.69], ["Lu", 0.3087, 0.1186, 0.6366], ["O", 0.5689, 0.5984, 0.3658], ["O", 0.7913, 0.1236, 0.4238], ["O", 0.3209, 0.0876, 0.443], ["N", 0.2744, 0.5028, 0.0649], ["Be", 0.2851, 0.4332, 0.9273], ["Be", 0.1266, 0.3383, 0.7464], ["Lu", 0.592, 0.4088, 0.2489], ["O", 0.3487, 0.7252, 0.9817], ["O", 0.3149, 0.5266, 0.8195], ["Be", 0.2069, 0.7548, 0.2835], ["Be", 0.5857, 0.7876, 0.8603], ["O", 0.5203, 0.5321, 0.1136], ["Be", 0.7696, 0.9889, 0.6907], ["Be", 0.7184, 0.3682, 0.9087], ["Be", 0.182, 0.0242, 0.4405], ["Be", 0.2656, 0.6457, 0.0643], ["Be", 0.057, 0.6025, 0.3584], ["O", 0.1979, 0.3231, 0.8875], ["O", 0.3138, 0.421, 0.4476], ["O", 0.9722, 0.6282, 0.2464], ["Be", 0.9802, 0.1878, 0.7635], ["O", 0.4129, 0.3435, 0.2192], ["Be", 0.842, 0.196, 0.5441], ["O", 0.1265, 0.3247, 0.1838], ["Lu", 0.4131, 0.9436, 0.3461], ["Be", 0.7635, 0.7269, 0.0136], ["Lu", 0.8732, 0.0338, 0.9929], ["O", 0.6209, 0.7226, 0.9827], ["O", 0.7018, 0.7944, 0.7705], ["O", 0.7636, 0.6828, 0.163], ["Lu", 0.7468, 0.0013, 0.2779], ["O", 0.8858, 0.6082, 0.719], ["Lu", 0.9704, 0.2968, 0.3199], ["Be", 0.1179, 0.008, 0.9246], ["O", 0.1251, 0.977, 0.572], ["O", 0.652, 0.4724, 0.8358], ["O", 0.6405, 0.2631, 0.1313], ["Lu", 0.5676, 0.7142, 0.1724], ["Lu", 0.0676, 0.0264, 0.2381], ["Be", 0.4207, 0.381, 0.5322], ["N", 0.2122, 0.6412, 0.3763], ["O", 0.6475, 0.017, 0.616], ["O", 0.9847, 0.6755, 0.4748], ["N", 0.0236, 0.1096, 0.8815], ["N", 0.262, 0.9816, 0.8998], ["O", 0.0686, 0.9452, 0.0536], ["O", 0.4324, 0.3595, 0.9689], ["Be", 0.2425, 0.5499, 0.7039], ["Lu", 0.6054, 0.1602, 0.4825], ["O", 0.8084, 0.3812, 0.2357], ["O", 0.2629, 0.6724, 0.6309], ["O", 0.6575, 0.8321, 0.3213], ["O", 0.1596, 0.2408, 0.6432], ["Lu", 0.8294, 0.7275, 0.3571], ["N", 0.5096, 0.487, 0.5922], ["Lu", 0.2892, 0.776, 0.8045], ["Lu", 0.9891, 0.7701, 0.1022], ["Be", 0.2041, 0.4945, 0.4031], ["Lu", 0.6835, 0.609, 0.6858], ["O", 0.249, 0.0938, 0.1597], ["Lu", 0.8931, 0.7926, 0.7974], ["O", 0.8919, 0.9164, 0.6486], ["Lu", 0.3135, 0.1748, 0.9662], ["Be", 0.5959, 0.747, 0.4248], ["O", 0.0676, 0.4591, 0.3991], ["O", 0.4283, 0.1361, 0.802], ["O", 0.3621, 0.9299, 0.6806], ["O", 0.9531, 0.141, 0.6244], ["O", 0.4634, 0.8001, 0.4674], ["O", 0.9822, 0.3306, 0.7915], ["O", 0.7781, 0.0334, 0.8253], ["Lu", 0.8667, 0.5197, 0.1158], ["O", 0.4465, 0.2492, 0.5785], ["Be", 0.5431, 0.2695, 0.0119], ["Be", 0.5813, 0.1253, 0.1527], ["Be", 0.3897, 0.9885, 0.8157], ["Lu", 0.0183, 0.5504, 0.852], ["N", 0.0925, 0.152, 0.396], ["O", 0.9132, 0.8875, 0.2595], ["Be", 0.0713, 0.189, 0.5438], ["Lu", 0.485, 0.5705, 0.9194], ["O", 0.4995, 0.6991, 0.7687], ["Be", 0.3975, 0.4346, 0.1092], ["O", 0.8235, 0.3538, 0.0016], ["Be", 0.7863, 0.2814, 0.1283], ["O", 0.7543, 0.5091, 0.5275], ["O", 0.682, 0.7396, 0.5331], ["O", 0.5593, 0.0821, 0.298], ["Be", 0.7497, 0.365, 0.5145], ["Lu", 0.2722, 0.2383, 0.2993], ["O", 0.6307, 0.3535, 0.4246], ["Be", 0.9926, 0.0028, 0.6168], ["O", 0.692, 0.0369, 0.092], ["N", 0.1946, 0.8954, 0.3422], ["Lu", 0.5573, 0.3228, 0.7263], ["O", 0.7137, 0.2636, 0.6188], ["O", 0.483, 0.1354, 0.0477], ["Lu", 0.9564, 0.4983, 0.5694], ["O", 0.8466, 0.8471, 0.9885], ["Lu", 0.6068, 0.0616, 0.9065], ["Lu", 0.2834, 0.8989, 0.0797], ["Lu", 0.0172, 0.282, 0.9867], ["O", 0.91, 0.1703, 0.1485], ["Be", 0.1531, 0.4454, 0.113], ["O", 0.1841, 0.7362, 0.143], ["Lu", 0.5478, 0.8572, 0.6437], ["Be", 0.6125, 0.4954, 0.479], ["O", 0.5065, 0.9099, 0.8572], ["O", 0.0908, 0.7317, 0.8412], ["O", 0.0382, 0.4779, 0.0343], ["Lu", 0.1433, 0.7826, 0.513], ["O", 0.8913, 0.3254, 0.4972], ["O", 0.874, 0.6375, 0.9614], ["O", 0.433, 0.8498, 0.1861], ["O", 0.6358, 0.2551, 0.8963], ["Lu", 0.3925, 0.6145, 0.4848]]}, "structure_after_r2scan": {"lattice_angstrom": [[10.909, 0.197, 0.078], [0.197, 11.182, 0.123], [0.078, 0.123, 10.977]], "sites_fractional": [["O", 0.1301, 0.4809, 0.687], ["Lu", 0.3119, 0.1192, 0.6355], ["O", 0.5738, 0.602, 0.3672], ["O", 0.7927, 0.1226, 0.4241], ["O", 0.3235, 0.0828, 0.4427], ["N", 0.2705, 0.5035, 0.0632], ["Be", 0.2901, 0.4311, 0.9266], ["Be", 0.1296, 0.3421, 0.7432], ["Lu", 0.589, 0.4051, 0.2493], ["O", 0.3437, 0.7234, 0.9821], ["O", 0.315, 0.5289, 0.8207], ["Be", 0.2051, 0.7555, 0.2859], ["Be", 0.5848, 0.7851, 0.8615], ["O", 0.5144, 0.5332, 0.119], ["Be", 0.7712, 0.9905, 0.688], ["Be", 0.7177, 0.3664, 0.9065], ["Be", 0.1842, 0.0207, 0.4423], ["Be", 0.2611, 0.6447, 0.0659], ["Be", 0.0556, 0.6, 0.3597], ["O", 0.2012, 0.3257, 0.8848], ["O", 0.3211, 0.4266, 0.4455], ["O", 0.9692, 0.6232, 0.2476], ["Be", 0.9893, 0.1933, 0.7581], ["O", 0.4107, 0.3399, 0.2175], ["Be", 0.8427, 0.1935, 0.5431], ["O", 0.1286, 0.3201, 0.1786], ["Lu", 0.419, 0.9411, 0.3436], ["Be", 0.7636, 0.7303, 0.0137], ["Lu", 0.8745, 0.0347, 0.9922], ["O", 0.6212, 0.7179, 0.9832], ["O", 0.7011, 0.7895, 0.7682], ["O", 0.7651, 0.6905, 0.1636], ["Lu", 0.7444, 0.0001, 0.2819], ["O", 0.889, 0.6071, 0.7196], ["Lu", 0.9729, 0.2991, 0.3162], ["Be", 0.1177, 0.0115, 0.9261], ["O", 0.1281, 0.9723, 0.5727], ["O", 0.6493, 0.4713, 0.8352], ["O", 0.641, 0.2644, 0.1302], ["Lu", 0.5668, 0.7107, 0.1742], ["Lu", 0.0656, 0.0257, 0.2414], ["Be", 0.4232, 0.385, 0.5326], ["N", 0.2091, 0.6413, 0.3777], ["O", 0.6468, 0.0163, 0.6157], ["O", 0.9804, 0.6687, 0.4759], ["N", 0.0249, 0.1155, 0.8808], ["N", 0.2622, 0.9823, 0.9014], ["O", 0.0634, 0.9469, 0.0552], ["O", 0.4345, 0.3641, 0.9663], ["Be", 0.2458, 0.5534, 0.7038], ["Lu", 0.6053, 0.1627, 0.4842], ["O", 0.8053, 0.3821, 0.2334], ["O", 0.2614, 0.6764, 0.6313], ["O", 0.6494, 0.8358, 0.3224], ["O", 0.156, 0.24, 0.641], ["Lu", 0.8239, 0.7234, 0.3618], ["N", 0.5083, 0.4879, 0.594], ["Lu", 0.2888, 0.7793, 0.8015], ["Lu", 0.9823, 0.7731, 0.11], ["Be", 0.2077, 0.4949, 0.4016], ["Lu", 0.6861, 0.6071, 0.6889], ["O", 0.2486, 0.0897, 0.1574], ["Lu", 0.8911, 0.7936, 0.7985], ["O", 0.8947, 0.9161, 0.6443], ["Lu", 0.3102, 0.1705, 0.9656], ["Be", 0.5929, 0.7469, 0.426], ["O", 0.0715, 0.4569, 0.3989], ["O", 0.4288, 0.1327, 0.8035], ["O", 0.3658, 0.9332, 0.6835], ["O", 0.9545, 0.1386, 0.6251], ["O", 0.4608, 0.7989, 0.4712], ["O", 0.9836, 0.3351, 0.7835], ["O", 0.7793, 0.0272, 0.8233], ["Lu", 0.8639, 0.5225, 0.1154], ["O", 0.4455, 0.2528, 0.5805], ["Be", 0.5432, 0.2704, 0.0103], ["Be", 0.5833, 0.1303, 0.153], ["Be", 0.3912, 0.9866, 0.8176], ["Lu", 0.0262, 0.5551, 0.8521], ["N", 0.0931, 0.1504, 0.3949], ["O", 0.9122, 0.8849, 0.2667], ["Be", 0.0686, 0.1907, 0.5414], ["Lu", 0.4821, 0.5714, 0.9219], ["O", 0.498, 0.7019, 0.7708], ["Be", 0.3945, 0.4353, 0.1107], ["O", 0.8211, 0.3589, 0.0], ["Be", 0.7878, 0.2835, 0.1271], ["O", 0.7555, 0.5031, 0.5329], ["O", 0.6847, 0.7365, 0.5305], ["O", 0.5569, 0.0881, 0.2999], ["Be", 0.7514, 0.3625, 0.517], ["Lu", 0.2743, 0.228, 0.2921], ["O", 0.6317, 0.3565, 0.4274], ["Be", 0.995, 0.0025, 0.6166], ["O", 0.694, 0.0399, 0.0953], ["N", 0.1957, 0.8948, 0.342], ["Lu", 0.5561, 0.3258, 0.7271], ["O", 0.7151, 0.2596, 0.6188], ["O", 0.4836, 0.1417, 0.0486], ["Lu", 0.9592, 0.4901, 0.573], ["O", 0.8432, 0.8499, 0.9892], ["Lu", 0.6048, 0.0607, 0.906], ["Lu", 0.2791, 0.8937, 0.0802], ["Lu", 0.0134, 0.2838, 0.9834], ["O", 0.9083, 0.1755, 0.1448], ["Be", 0.1515, 0.4407, 0.1088], ["O", 0.1797, 0.7356, 0.1459], ["Lu", 0.5509, 0.8572, 0.6431], ["Be", 0.6139, 0.4961, 0.4817], ["O", 0.5101, 0.9097, 0.8612], ["O", 0.0914, 0.7342, 0.8349], ["O", 0.0349, 0.4737, 0.0329], ["Lu", 0.1328, 0.7805, 0.5135], ["O", 0.8948, 0.3209, 0.4961], ["O", 0.8757, 0.6423, 0.9606], ["O", 0.4343, 0.851, 0.1826], ["O", 0.6397, 0.2532, 0.895], ["Lu", 0.3906, 0.6164, 0.4843]]}, "run_times": ["r²SCAN and HSE06 on the channel's crystal in our DFT code (4 atoms): 11 s on 16 vCPUs (Intel Xeon).", "melt, quench and vibrations of the glass with PET-MAD, 6 runs (118 atoms): 2,245 to 2,839 s each on 4 vCPUs (AMD EPYC).", "r²SCAN relaxation of the glass in our DFT code, 6 runs (118 atoms): 145 to 430 s each on 16 vCPUs (AMD EPYC, Intel Xeon).", "levels of the glass in our DFT code, once with HSE06 and twice with dielectric-dependent PBE0, 6 runs (118 atoms): 361 to 1,123 s each on 16 vCPUs (AMD EPYC, Intel Xeon).", "melt and quench of the insulator on the channel with PET-MAD, 10 runs (299 atoms): 792 to 2,206 s each on 16 vCPUs (AMD EPYC, Intel Xeon).", "r²SCAN relaxation of the stack in our DFT code, 10 runs (389 atoms): 479 to 1,383 s each on 16 vCPUs (AMD EPYC, Intel Xeon)."]}